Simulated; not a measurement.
{"formula": "LiGeVTe3", "space_group": "P2_1/m", "property": "band gap", "method": {"name": "HSE06, without phonons or spin–orbit coupling, but for the values that name the coupling", "program": "dft", "known_error": "In our tests on 44 magnetic insulators of 3d metals, HSE06 missed the measured gap, mostly an edge of absorption, by 0.7 eV on average, and was usually too wide."}, "notes": ["Whether the gap is direct is judged in the zone of the magnetic cell, which is twice as large as the crystal's primitive cell and folds its bands.", "HSE06 can open a false gap in a magnetic chalcogenide, pnictide or intermetallic compound of V, Cr, Fe, Co or Ni that is really a metal, or make a real gap far too wide: in one of our tests three times the measured one.", "That is with the moments along c, and is only an estimate, since a magnet's band edges may be other states in the two methods.", "The remaining notes are on the crystal's structure and ground state.", "r²SCAN+rVV10 can choose the wrong magnetic order, or give one to a crystal that really has none."], "caution": "The crystal's structure or ground state is in some doubt; see the notes after the results.", "values": {"band_gap_eV": 0.51, "gap_type": "indirect", "least_direct_gap_eV": 0.58, "band_gap_with_spin_orbit_eV": 0.43}, "structure": {"cell": {"a": 6.827, "b": 4.037, "c": 11.194, "beta": 100.08}, "sites": [["Li", "2e", 0.0588, 0.25, 0.1726], ["Ge", "2e", 0.3856, 0.25, 0.5514], ["V", "2e", 0.5366, 0.25, 0.1293], ["Te", "2e", 0.2317, 0.25, 0.9427], ["Te", "2e", 0.6541, 0.25, 0.7577], ["Te", "2e", 0.8183, 0.25, 0.3587]], "relaxed_in": "r²SCAN+rVV10", "starting_structure": "a calculated one from the Open Quantum Materials Database"}, "ground_state": {"method": "r²SCAN+rVV10", "program": "dft", "energy_above_hull_meV_per_atom": 62, "band_gap_eV": 0.27, "band_gap_with_spin_orbit_eV": 0.19, "magnetic_order": "antiferromagnetic", "kind_of_order_is_decided_in_this_method": false}, "notes_on_the_results": {"notes": ["The gap with spin–orbit coupling is HSE06's, less the 0.08 eV that the coupling takes from the gap in r²SCAN+rVV10 on this structure.", "The coupling changes the ground state's gap by at most a third, and on average narrows its direct gaps by under a third of the least one, so the bands are taken not to be inverted by it.", "The remaining notes are on the crystal's structure and ground state.", "The magnetic order is undecided, since the lowest states are too close to rank with confidence.", "The gap depends on the order: in r²SCAN+rVV10 and on the same k-points, another state, with a net moment of 2.0 μB per formula unit, has a gap that is 0.12 eV narrower.", "The ground state's band edges weren't searched for again with spin–orbit coupling, so its gap with that may be too wide.", "Calculated moments can open a gap as narrow as this crystal's in one that is really a metal, as r²SCAN's do in TaSe₂, though a real gap may also be wider."]}, "run_times": {"this_property": ["HSE06 single point with band energies, 3 runs (24 atoms, 18 k-points, spin-polarised): from 81 s (bands at 5 k-points) to 2.8 min (bands at 13 k-points) on 32 vCPUs (Intel Xeon), summing to 6.0 min.", "PBEsol+U single point, 2 runs (24 atoms, 6 k-points, spin-polarised): 17 to 22 s each on 4 vCPUs (Intel Xeon).", "PBEsol+U search for the lowest filling of the orbitals (24 atoms, 6 k-points, spin-polarised, light settings): 3.2 min on 4 vCPUs (Intel Xeon).", "Together these used 3.5 vCPU-hours."]}}